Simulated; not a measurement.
{"title": "A matched pair for the selective deposition of Ru: RuO₄, with Hacac as the inhibitor, on TiN(100) and on SiO₂", "precursor": "RuO₄ [ruthenium tetroxide]", "inhibitor": "Hacac [acetylacetone (enol)]", "co-reactant": "H₂ [hydrogen]", "series": ["Selective deposition: each precursor, after Hacac [acetylacetone (enol)], on two surfaces. The first is bare TiN(100), and the second is amorphous SiO₂ with 4.1 OH per nm²", "Selective deposition: RuO₄ [ruthenium tetroxide], after each inhibitor, on two surfaces. The first is bare TiN(100), and the second is amorphous SiO₂ with 4.1 OH per nm²"], "method": "Plane-wave PAW DFT, on periodic slabs. Learned potentials quenched any glass and proposed the poses and paths, and r²SCAN+rVV10 refined the lowest, so it gives the structures, bond lengths and charges. The other functionals' energies are single points on those structures, with hybrids only where the slab has a gap. A lower pose or path may exist, and only a few sorts of first reaction were searched. On a layer those were up to three sorts at what is left of the surface, and one attack on the inhibitor.", "known_errors": "Such calculations failed our test of whether they predict a measured selectivity. A kinetic rule, which we fixed beforehand, turned their energies into a call of growth on one surface, on the other, or with no selectivity. It was right for 22 of 50 published cases (44%), where always saying “no selectivity” is right for 25. Of the 25 selective cases it got 6 and had 3 backwards, and it called 9 of the other 25 selective. Where all the functionals agreed it was right for 19 of 38. On 24 further cases it got 11, as does that same guess. This tests the slabs, the energies and that rule together, and says nothing of any one energy's accuracy. The simpler comparisons of rates that are given here weren't tested themselves, and neither they nor the methods' agreement should be read as a forecast of whether or where a film grows. Each surface is one small, ideal patch, which is taken to stay as it is. A rate is that of the most reactive site that was found, however scarce, so a face with few such sites can seem as reactive as one with many. Steps, grain boundaries, dirt, later reactions, the precursor's decomposition in the gas and the growth of nuclei are left out, so a ratio of first steps' rates isn't a film's selectivity. This method's transition states missed our check against measurements: r²SCAN+rVV10 put 18 of 19, mostly of small molecules on silicon and metals, lower against the gas than experiments do, and was off by 0.38 eV on average (76% of their mean size, or 3.7 decades in a rate at 250 °C), and rev-vdW-DF2 by 0.30 eV (59%). A second check judged r²SCAN+rVV10's mean errors by pass marks that we fixed beforehand. Its measurements are mostly of small molecules, and its desorptions mostly of weakly bound ones, near 200 K. The 55 free-energy barriers to desorption from metals were 22% off, mostly too high, which passes, but is no better than guessing one value for all (rev-vdW-DF2 was 30% off, mostly too low, and misses). Without Au and Ag r²SCAN+rVV10's error is 32%, which would miss. The 31 on bare oxides and graphite were 18% off, which passes (rev-vdW-DF2 was 29% off, and misses). The 20 prefactors of desorption were 1.5 decades off, mostly too high, which only just passes, but is no better than guessing one value for all. The 16 free-energy barriers to a first reaction on metals were 26% off, mostly too low, which misses (rev-vdW-DF2 was 26% off, mostly too low, and misses). The 14 free-energy barriers to a layer's decomposition on metals were 51% off, mostly too high, which misses, and is no better than guessing one value for all (rev-vdW-DF2 was 50% off, and misses). The worst was four times too high, in a perfect layer that left its fragments no free site, and 3 more layers gave no value. The 10 chances that a precursor reacts at a collision were 4.2 decades off, too high in 8, which misses, and is no better than guessing one value for all (rev-vdW-DF2 was 4.0 decades off, too high in 8, and misses). About half of those references are our estimates from the dose that saturates a face, whereas the calculation is for its best site. The 12 chances that H₂ or CH₄ reacts at a collision with a metal were 1.6 decades off, too high in 12, which passes (rev-vdW-DF2 was 1.0 decades off, too high in 10, and passes). The 43 full layers' densities were 27% off, which misses. On metals the outcome was right for 42 of 43 molecules that react on heating, and 18 of 27 that leave whole, which misses. Another 5 of its slowest cases hadn't ended. No rate was checked for a precursor of Mo, Ru or Hf, on a native oxide, or for any precursor on a layer. The SiO₂ slab isn't in its lowest form. The values here count from the slab as it was prepared, unless they say otherwise.", "definitions": "Energies are electronic ones, in eV, with no zero-point term. A binding energy, a top and a reaction energy count from the surface and the molecule apart, and are negative where they lie lower. A reaction's top is its highest saddle, or what stands in for one, and its products may lie higher still. Its barrier is that top above the whole molecule's bound state, as it's given. No barrier was searched between that state and the gas or a path's start, so the desorption barrier is taken as the binding's size. A reaction's values are those of the site where its path was followed, and its product may lie lower at another. A table of the fastest reaction's rates takes each method's own fastest at each temperature. But on a layer each reaction's way in from the gas was followed too, and gives the top where it's the harder step. A layer's loss counts from the intact layer, with any co-reactant apart. It's that of one of the better-held molecules, so a weaker one may go sooner, and the last ones later. A method that has no value for it is given r²SCAN+rVV10's in the fates. Those and the uptakes are a freshly dosed layer's, before any co-reactant. A star marks what is bound to the surface, and ·H a molecule or ligand that has taken up a hydrogen.", "rates": {"about": "Rates are by transition-state theory, from each named method's energies on r²SCAN+rVV10's structures, with a value for each temperature. The spread is the range of the methods' logarithms. rev-vdW-DF2 and optB88-vdW are close kin, so their agreement shows little. Gases are ideal, with their translation, rigid rotation, symmetry number and spin. Calculated vibrations are r²SCAN+rVV10's harmonic ones, of the whole molecule and of the surface's light atoms that it engages. A small imaginary one counts as real, and any under 50 cm⁻¹ is raised to that. Vibrations from the clean face are r²SCAN+rVV10's harmonic ones for the same sort of state without the inhibitor, so they leave out any entropy that crowding takes. Estimated vibrations come from a rule of ours, which turns a gas's rigid motions into soft vibrations and is fitted to calculated ones, so their prefactors are only typical ones. On 919 calculated states, most of them outside that fit, it misses the free energy's thermal part by 12% on average (about 13-fold in a rate at 280 °C), and by far more with bulky ligands, so it's shifted to match a like calculated state where there is one. Every site is taken to cover 0.2 nm², to match the calculated one, to ignore its neighbours and to trap each molecule that strikes it while it's empty. Desorption follows from that by detailed balance. “At once” marks a constant over kT/h, about 10¹³ s⁻¹, where this theory fails and no spread is given. A reaction's rate is how fast an unreacted site is converted for good, if that were its only reaction. A product can fall back until its by-product leaves, or until a further step uses it up, which is assumed to take a second. Only the time that a site spends unreacted is counted, unless a reaction's note says otherwise, so a rate can exceed that step's. A layer's group that leaves as a molecule counts as lost only once it's in the gas. An H atom that splits off an arriving molecule on a metal is assumed not to return. The rate includes the wait for a molecule, so it can't exceed the collisions, and methods that all reach that limit may still differ on the barrier. Tunnelling, other conformers and a weakly bound molecule's free gliding are left out, so the spread isn't the whole error. These are single steps on an ideal face, and not rates of growth.", "celsius": [150, 250, 350], "pressures_Pa": {"precursor": 10, "inhibitor": 100, "co-reactant": 100}}, "surfaces": {"TiN(100)": {"is": "bare TiN(100)", "work_function_eV": {"r²SCAN+rVV10": 2.79}}, "SiO₂": {"is": "amorphous SiO₂ with 4.1 OH per nm²", "note": "This is one patch of 1.5 nm² of one glass, whose sites differ from each other and from other patches'. It has strained small rings, and hollows about 5 Å deep.", "slab's_band_edges_from_the_vacuum_eV": {"r²SCAN+rVV10": {"highest_filled": -8.15, "lowest_empty": -1.93}, "HSE06-D3(BJ)": {"highest_filled": -9.09, "lowest_empty": -1.75}}}}, "precursor_on_the_clean_surfaces": {"TiN(100)": {"cell": "1.16 nm², 104 atoms before the gas, 3×3 k-points and 540 eV", "doubts": ["Some of these results are doubtful; see the notes after them."], "whole_molecule": {"held_by": "4 bonds between its O and the face's Ti and 1 bond between its Ru and the face's N", "shortest_distances_Å": {"its O to the face's Ti": 1.73, "its Ru to the face's N": 1.98}, "its_most_stretched_bond": "Ru–O, by 22%", "bader_charge_of_the_bound_molecule_e": -2.63, "binding_energy_eV": {"r²SCAN+rVV10": -8.75, "rev-vdW-DF2": -7.29, "optB88-vdW": -7.72, "spread": "1.46 eV (17%)"}, "vibrations": "calculated", "desorption": {"log10_prefactor_per_second_at_250_C": 17.5, "log10_rate_constant_per_second": {"r²SCAN+rVV10": [-85.8, -66.1, -52.7], "rev-vdW-DF2": [-68.4, -51.9, -40.8], "optB88-vdW": [-73.5, -56.1, -44.3], "spread": [17.4, 14.2, 11.9]}}}, "fastest_reaction_by_r²SCAN+rVV10_at_250_C": {"equation": "RuO₄ → RuO₂* + O* + O*, in which further bonds part too", "doubts": ["Some of these results are doubtful; see the notes after them."], "sort": "scission of its Ru–O bond", "lengths_at_its_top_Å": {"Ru–O, parting": 2.93}, "bader_charge_of_the_gas's_atoms_at_its_end_e": -3.13, "reaction_energy_eV": {"r²SCAN+rVV10": -7.85, "rev-vdW-DF2": -6.43, "optB88-vdW": -6.95, "spread": "1.42 eV (18%)"}, "vibrations": "calculated", "log10_prefactor_per_second_at_250_C": 12.9, "notes_on_the_results": {"doubts": ["By r²SCAN+rVV10 at 250 °C its product mostly falls back, so its rate rests on the assumed further step, and would be higher if that is quicker.", "One of its bonds parts where no saddle was located, so its saddle is that of another stage.", "Bonds other than its own changed too, and the energies include that."]}}, "notes_on_the_results": {"doubts": ["The bound molecule has a bond far longer than in the gas (Ru–O, by 22%), so it's only loosely called whole."]}}, "SiO₂": {"whole_molecule": {"held_by": "no bond or hydrogen bond, going by distances", "shortest_distances_Å": {"its Ru to the face's O": 3.24}, "bader_charge_of_the_bound_molecule_e": -0.02, "binding_energy_eV": {"r²SCAN+rVV10": -0.64, "rev-vdW-DF2": -0.49, "optB88-vdW": -0.7, "HSE06-D3(BJ)": -0.7, "ωB97M-V": -0.62, "spread": "0.21 eV (33%)"}, "vibrations": "calculated", "desorption": {"log10_prefactor_per_second_at_250_C": 15.2, "log10_rate_constant_per_second": {"r²SCAN+rVV10": [8.9, 10.1, 10.9], "rev-vdW-DF2": [10.6, 11.5, 12.1], "optB88-vdW": [8.2, 9.5, 10.4], "HSE06-D3(BJ)": [8.2, 9.6, 10.5], "ωB97M-V": [9.1, 10.3, 11.1], "spread": [2.4, 2.0, 1.7]}}}, "fastest_reaction_by_r²SCAN+rVV10_at_250_C": {"equation": "O–H* + RuO₄ → O–RuO₃(OH)*", "doubts": ["Some of these results are doubtful; see the notes after them."], "sort": "addition of the face's O–H to its oxo ligand", "lengths_at_its_top_Å": {"O–H, parting": 1.39, "H–O, forming": 1.07, "Ru–O, forming": 2.22}, "bader_charge_of_the_gas's_atoms_at_its_end_e": -0.1, "reaction_energy_eV": {"r²SCAN+rVV10": 0.51, "rev-vdW-DF2": 0.62, "optB88-vdW": 0.41, "HSE06-D3(BJ)": 0.64, "ωB97M-V": 0.67, "spread": "0.26 eV (51%)"}, "vibrations": "calculated", "log10_prefactor_per_second_at_250_C": 11.0, "notes_on_the_results": {"doubts": ["By r²SCAN+rVV10 at 250 °C its product mostly falls back, so its rate rests on the assumed further step, and would be higher if that is quicker."]}}}}, "inhibitor_on_the_clean_surfaces": {"TiN(100)": {"cell": "1.16 nm², 104 atoms before the gas, 3×3 k-points and 540 eV", "whole_molecule": {"held_by": "2 bonds between its O and the face's Ti and 1 bond between its C and the face's Ti", "shortest_distances_Å": {"its O to the face's Ti": 1.99, "its C to the face's Ti": 2.27}, "its_most_stretched_bond": "C–O, by 14%", "bader_charge_of_the_bound_molecule_e": -1.17, "binding_energy_eV": {"r²SCAN+rVV10": -2.19, "rev-vdW-DF2": -1.7, "optB88-vdW": -1.95, "spread": "0.49 eV (22%)"}, "vibrations": "calculated", "desorption": {"log10_prefactor_per_second_at_250_C": 19.9, "log10_rate_constant_per_second": {"r²SCAN+rVV10": [-0.6, 2.7], "rev-vdW-DF2": [0.3, 4.1, 6.6], "optB88-vdW": [-2.6, 1.8, 4.7]}}}, "fastest_reaction_by_r²SCAN+rVV10_at_250_C": {"equation": "Hacac → acac* + H*, by O–H scission, with the H going to the face's N", "doubts": ["Some of these results are doubtful; see the notes after them."], "sort": "scission of its O–H bond at the face's N", "lengths_at_its_top_Å": {"O–H, parting": 1.14, "H–N, forming": 1.37}, "bader_charge_of_the_gas's_atoms_at_its_end_e": -0.5, "vibrations": "calculated", "log10_prefactor_per_second_at_250_C": 14.4, "notes_on_the_results": {"doubts": ["By r²SCAN+rVV10 at 250 °C its H could return within a second, so its rate holds only if that H is carried off."]}}, "other_reactions": [{"equation": "Hacac → C₅H₇O₂* + H*, by C–H scission, with the H going to the face's N", "notes_on_the_results": {"doubts": ["At 250 °C its product mostly falls back."]}}]}, "SiO₂": {"whole_molecule": {"held_by": "1 hydrogen bond between its O and the face's H", "shortest_distances_Å": {"its O to the face's H": 1.67}, "bader_charge_of_the_bound_molecule_e": 0.05, "binding_energy_eV": {"r²SCAN+rVV10": -1.15, "rev-vdW-DF2": -1.07, "optB88-vdW": -1.32, "HSE06-D3(BJ)": -1.18, "ωB97M-V": -1.15, "spread": "0.25 eV (22%)"}, "vibrations": "calculated", "desorption": {"log10_prefactor_per_second_at_250_C": 18.1, "log10_rate_constant_per_second": {"r²SCAN+rVV10": [5.5, 7.9, 9.5], "rev-vdW-DF2": [6.5, 8.7, 10.2], "optB88-vdW": [3.5, 6.3, 8.2], "HSE06-D3(BJ)": [7.6, 9.3], "ωB97M-V": [5.5, 7.9, 9.6]}}}, "fastest_reaction_by_r²SCAN+rVV10_at_250_C": {"equation": "OH* + Hacac → acac* + H₂O", "doubts": ["Some of these results are doubtful; see the notes after them."], "sort": "condensation of its O–H with the face's O–H group", "lengths_at_its_top_Å": {"O–H, parting": 1.37, "Si–O, parting": 1.82, "H–O, forming": 1.07, "Si–O, forming": 1.77}, "desorption_barrier_of_the_by_product_eV": {"r²SCAN+rVV10": 0.53, "rev-vdW-DF2": 0.36, "optB88-vdW": 0.45, "HSE06-D3(BJ)": 0.33, "ωB97M-V": 0.49, "spread": "0.20 eV (38%)"}, "vibrations": "calculated", "log10_prefactor_per_second_at_250_C": 11.8, "notes_on_the_results": {"doubts": ["A stretch of its way has no located saddle, and a higher one may lie there."]}}, "other_reactions": [{"equation": "Hacac → acac* + H*, by O–H scission, opening one of the face's Si–O bonds", "notes_on_the_results": {"doubts": ["At 250 °C its product mostly falls back."]}}]}}, "inhibitor_layers": {"TiN(100)": {"form": "a layer of C₅H₇O₂ from Hacac, held by O–Ti bonds (Hacac → C₅H₇O₂* + ½ H₂)", "doubts": ["Some of these results are doubtful; see the notes after them."], "molecules_in_the_cell": 6, "molecules_per_nm2": 3.4, "height_Å": 5.0, "bonds_to_the_face": {"O–Ti": {"for_each_molecule": 2.0, "mean_Å": 1.98}}, "share_of_the_face_hidden_from_above": 0.95, "widest_opening_from_above_Å": 0.7, "widest_opening_with_one_missing_Å": 2.2, "energy_of_adding_the_first_eV": {"r²SCAN+rVV10": -2.22, "rev-vdW-DF2": -1.87, "optB88-vdW": -2.12, "spread": "0.35 eV (16%)"}, "loss_by_H₂": {"equation": "C₅H₇O₂* + H₂ → Hacac + H*", "note": "In r²SCAN+rVV10 its top is crossed far faster than this, and the rate is set by the escape of what leaves.", "reaction_energy_with_the_by_product_adsorbed_eV": {"r²SCAN+rVV10": 0.97, "rev-vdW-DF2": 1.17, "optB88-vdW": 1.17, "spread": "0.20 eV (21%)"}, "reaction_energy_with_the_by_product_in_the_gas_eV": {"r²SCAN+rVV10": 2.23, "rev-vdW-DF2": 1.91, "optB88-vdW": 2.25, "spread": "0.34 eV (15%)"}, "vibrations": "calculated", "log10_rate_per_molecule_per_second": {"r²SCAN+rVV10": [-16.7, -11.6, -8.1], "rev-vdW-DF2": [-12.9, -9.2, -7.2], "optB88-vdW": [-16.9, -11.8, -8.3], "spread": [4.0, 2.6, 1.1]}}, "notes_on_the_results": {"doubts": ["The program warned of the cell with 3 molecules (density in vacuum).", "The program warned of the cell with 4 molecules (density in vacuum).", "The program warned of the cell with 5 molecules (density in vacuum).", "The program warned of the cell with 7 molecules (density in vacuum).", "The program warned of the layer with a hole (density in vacuum)."]}}, "SiO₂": {"doubts": ["Some of these results are doubtful; see the notes after them."], "molecules_in_the_cell": 1, "molecules_per_nm2": 0.7, "height_Å": 4.3, "bonds_to_the_face": {"O–Si": {"for_each_molecule": 2.0, "mean_Å": 1.82}}, "hydrogen_bonds": {"the face's O–H to its O": {"for_each_molecule": 1.0, "mean_Å": 1.97}}, "share_of_the_face_hidden_from_above": 0.24, "widest_opening_from_above_Å": 8.0, "face's_protons_left_in_the_cell": {"O–H": 7}, "energy_of_adding_the_first_eV": {"r²SCAN+rVV10": -1.19, "rev-vdW-DF2": -1.0, "optB88-vdW": -1.19, "HSE06-D3(BJ)": -1.16, "ωB97M-V": -1.25, "spread": "0.25 eV (21%)"}, "notes_on_the_results": {"doubts": ["By r²SCAN+rVV10 this form wouldn't be taken up in 100 s at 100 Pa and then stay for a second, between 100 and 300 °C, so the layer may not form.", "The layer that we call full hides 24% of the face, not counting the face's own groups, and has an opening 8.0 Å wide. One more molecule can be added, and only our criterion on its energy stops the layer there."]}}}, "precursor_on_a_full_layer": {"TiN(100)": {"cell": "1.78 nm², with 244 atoms in the slab and its layer, 2×2 k-points and a cutoff of 540 eV", "doubts": ["Some of these results are doubtful; see the notes after them."], "whole_molecule": {"held_by": "the charge that it has traded with the surface, with no bond or hydrogen bond, going by distances", "shortest_distances_Å": {"its O to an inhibitor's H": 2.19}, "height_of_its_Ru_above_the_undisturbed_layer's_highest_heavy_atom_Å": 2.6, "bader_charge_of_the_bound_molecule_e": -0.79, "binding_energy_eV": {"r²SCAN+rVV10": -1.64, "rev-vdW-DF2": -1.37, "optB88-vdW": -1.54, "spread": "0.27 eV (16%)"}, "vibrations": "estimated", "desorption": {"log10_prefactor_per_second_at_250_C": 15.4, "log10_rate_constant_per_second": {"r²SCAN+rVV10": [-2.8, 0.7, 3.0], "rev-vdW-DF2": [0.5, 3.3], "optB88-vdW": [-1.6, 1.6, 3.8]}}}, "note_on_the_rates": "They take the molecule to wait as the bound ion, whose coverage isn't known. An empty site's rate, which is an upper limit, has a log10 of 4.3 at 250 °C in r²SCAN+rVV10.", "other_reactions": [{"equation": "[C₅H₇O₂]* + RuO₄ → [C₅H₇O₂]O₂RuO₂*, where the inhibitor's group is in square brackets", "r²SCAN+rVV10": {"reaction_energy_eV": -1.98}}], "notes_on_the_results": {"doubts": ["The whole precursor binds more strongly once it has entered between the inhibitors, which is listed as a reaction.", "The bound precursor is partly or wholly an ion, with no bond to the face or the layer. Such ions repel, so this binding holds only for about one to a cell, and doesn't show that they would fill the sites. No hybrid checked that transfer of charge, which semilocal functionals tend to overstate."]}}, "SiO₂": "It wasn't calculated, since this layer isn't shown to stay at any of these temperatures, by any of the methods."}, "precursor_on_a_layer_with_one_molecule_missing": {"TiN(100)": {"cell": "1.78 nm², with 230 atoms in the slab and its layer, 2×2 k-points and a cutoff of 540 eV", "not_searched": ["No further reaction was searched, since in the learned potential the precursor reacts freely with the face itself."], "whole_molecule": "No adsorbed state in which it stays whole is given.", "notes_on_the_results": {"doubts": ["No sound bound state of the whole precursor was found."]}}, "SiO₂": "It wasn't calculated, since this layer isn't shown to stay at any of these temperatures, by any of the methods."}, "comparison": {"about": "These are calculated steps on ideal slabs, and no forecast of whether or where a film grows, even where the methods agree. A rule that we built on such steps called 22 of 50 published cases of selective deposition rightly (44%), where always saying “no selectivity” gets 25. What follows comes from the same states as the rates above. The precursor's uptake is how often an empty site gains it for at least a second. Where the bound molecule stays that long, every collision is assumed to count, less any that a calculated saddle before that state turns back. Otherwise it's the collisions times the chance of its likeliest reaction that leaves its central atom there. It has a range where a product can fall back or carry that atom off, or where the whole molecule, if it ignored its neighbours, would fill most sites but leaves within a second, as the further step that uses that state up takes a second or no time. Where r²SCAN+rVV10 has a by-product leave within that second, its calculated exit is the further step, and gives no range. By our own criterion the inhibitor stays where a lone molecule takes the layer's form within 100 s at 100 Pa, and then can't return to the gas within a second. A form that loses an H to a metal, or an acidic one to a bare metallic nitride's N or a metal's adsorbed O (whose hop to the metal is assumed), stays instead unless it's over 0.2 eV uphill in free energy, with that H adsorbed or gone as H₂ at 0.1 Pa, and always where we lack the H's energy. The layer is then taken to be complete, unless heat removes one of its molecules, or takes one over the top of a scission on a metal (other than a β hydrogen's), within a second, which may only thin it, and the precursor then has no rate. Nor has it where a form that wouldn't last crosses such a top, or loses one of two fragments other than H, sooner than it returns to the gas. Otherwise, where no form stays the surface is taken to be clean, though a few molecules may still break there, and where only another form does, whose layer wasn't calculated, the precursor has no rate. A layer is full by our own cut-off on what a further molecule gains, and a missing molecule's site is as it was before the inhibitor came. Further bonds, cross-links and reactions of a molecule's leftover ligands are left out, and only a few sorts of loss were searched. A form that has given off a by-product is assumed not to return, though on a hydroxylated oxide it might, by taking a neighbouring OH's proton.", "the_inhibitor's_fate": {"TiN(100)": {"note": "These leave out its decomposition, which has no calculated rate.", "r²SCAN+rVV10": ["stays unless it decomposes", "stays unless it decomposes", "stays unless it decomposes"], "rev-vdW-DF2": ["stays unless it decomposes", "stays unless it decomposes", "stays unless it decomposes"], "optB88-vdW": ["stays unless it decomposes", "stays unless it decomposes", "stays unless it decomposes"]}, "SiO₂": {"r²SCAN+rVV10": ["reacts too slowly to stay", "doesn't stay", "doesn't stay"], "rev-vdW-DF2": ["reacts too slowly to stay", "doesn't stay", "doesn't stay"], "optB88-vdW": ["reacts too slowly to stay", "doesn't stay", "doesn't stay"], "HSE06-D3(BJ)": ["reacts too slowly to stay", "doesn't stay", "doesn't stay"], "ωB97M-V": ["reacts too slowly to stay", "reacts too slowly to stay", "doesn't stay"]}}, "log10_of_the_precursor's_uptake_on_TiN(100)_over_that_on_SiO₂": {"without the inhibitor": {"r²SCAN+rVV10": ["11.3 to 23.4", "10.0 to 22.0", "9.1 to 21.1"], "rev-vdW-DF2": ["12.2 to 24.7", "10.7 to 23.1", "9.6 to 21.9"], "optB88-vdW": ["10.1 to 22.2", "9.0 to 21.1", "8.2 to 20.3"], "spread": [2.5, 2.0, 1.6]}}, "at_250_C": {"the inhibitor": "By r²SCAN+rVV10, on TiN(100) the inhibitor stays unless it decomposes, and on SiO₂ it doesn't stay. On TiN(100) the layer's form lasts only if the H that it loses is carried off. On TiN(100) no rate is given for the layer's loss by heat. On SiO₂ the inhibitor would react in about 10^3.6 s, so a longer dose or a slightly lower barrier would leave some of it.", "without the inhibitor": "By r²SCAN+rVV10, on TiN(100) the precursor binds by 8.8 eV and stays, and is assumed to be taken up at every collision, which is an upper limit, as any barrier on its way in is left out. On TiN(100) its bound state already has a bond far longer than in the gas, and so is partly reacted. On SiO₂ the precursor is taken up by reacting (O–H* + RuO₄ → O–RuO₃(OH)*), at under 10^-10 s⁻¹, or at about 10^-6 s⁻¹ if that product, which can fall back, is used up at once. Its calculated uptake is at least tenfold faster on TiN(100) by all 3 methods."}}, "run_times": {"about": "Measured hours of all the calculations that this pair draws on, most of which other records share. A card is a GPU.", "programs": ["dft", "dft", "PET-MAD-S 1.6.0", "simple-dftd3 1.7"], "r²SCAN+rVV10": {"core_hours": 1808.94}, "rev-vdW-DF2": {"core_hours": 133.63}, "optB88-vdW": {"core_hours": 135.21}, "HSE06-D3(BJ)": {"core_hours": 0.17, "card_hours": 0.08}, "ωB97M-V": {"core_hours": 0.46, "card_hours": 0.17}, "searches, and other runs": {"core_hours": 516.01, "card_hours": 0.24}}}